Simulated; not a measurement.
{"formula": "Lu(OH)2Cl", "space_group": "Pnma", "property": "infrared spectrum", "method": {"name": "r²SCAN+rVV10, from the harmonic vibrations at Γ and the Born charges, with the response to a field in r²SCAN", "program": "dft", "known_error": "In our tests of r²SCAN on 200 measured infrared and Raman lines of 41 crystals, half of the frequencies were within 1.6% and nine in ten within 7%, soft ones worst, but no intensity was compared with a measurement."}, "notes": ["By symmetry, the optical modes are 12Ag + 6B1g + 12B2g + 6B3g, seen in Raman spectra alone; 11B1u + 5B2u + 11B3u, seen in infrared spectra alone; and 6Au, seen in neither.", "Only a few kinds of bond are examined in naming a mode's motion, so it may also stretch others.", "The lines are at their harmonic, transverse frequencies. Stability away from Γ wasn't calculated. Intensities are areas, averaged over directions and for a mole of the formula as it's written. A relative one has the largest as 100, and is null where symmetry forbids the line. Brackets give the direction of the field that is absorbed. Only the main shares of the kinetic energy are given.", "Harmonic stretches of bonds to H lie several per cent above the real ones.", "The remaining notes are on the crystal's structure and ground state.", "The gap in r²SCAN+rVV10 is typically 20 to 30% too narrow, by our tests."], "caution": "Some of these results are doubtful; see the notes after them.", "values": {"infrared_active_lines": 27, "strongest_line_cm-1": 3686, "its_intensity_km_per_mol": 659, "total_intensity_km_per_mol": 3086, "highest_polar_longitudinal_frequency_cm-1": 3709, "lines": [{"frequency_cm-1": 37, "symmetry": "B3u (∥ a)", "relative_intensity": 0, "raman_active": false, "kinetic_energy": "Lu 83%"}, {"frequency_cm-1": 43, "symmetry": "Au", "relative_intensity": null, "raman_active": false, "kinetic_energy": "Lu 83%"}, {"frequency_cm-1": 71, "symmetry": "B1u (∥ c)", "relative_intensity": 0, "raman_active": false, "kinetic_energy": "Lu 77%"}, {"frequency_cm-1": 99, "symmetry": "B3g", "relative_intensity": null, "raman_active": true, "kinetic_energy": "Lu 71%, Cl 27%"}, {"frequency_cm-1": 103, "symmetry": "Ag", "relative_intensity": null, "raman_active": true, "kinetic_energy": "Lu 73%, Cl 24%"}, {"frequency_cm-1": 104, "symmetry": "B1g", "relative_intensity": null, "raman_active": true, "kinetic_energy": "Lu 91%"}, {"frequency_cm-1": 107, "symmetry": "B2g", "relative_intensity": null, "raman_active": true, "kinetic_energy": "Lu 93%"}, {"frequency_cm-1": 116, "symmetry": "Ag", "relative_intensity": null, "raman_active": true, "kinetic_energy": "Cl 78%, Lu 20%"}, {"frequency_cm-1": 119, "symmetry": "B1u (∥ c)", "relative_intensity": 7, "raman_active": false, "kinetic_energy": "Cl 84%"}, {"frequency_cm-1": 130, "symmetry": "B2u (∥ b)", "relative_intensity": 15, "raman_active": false, "kinetic_energy": "Cl 84%"}, {"frequency_cm-1": 130, "symmetry": "B3g", "relative_intensity": null, "raman_active": true, "kinetic_energy": "Cl 72%, Lu 27%"}, {"frequency_cm-1": 141, "symmetry": "Au", "relative_intensity": null, "raman_active": false, "kinetic_energy": "Cl 94%"}, {"frequency_cm-1": 145, "symmetry": "B1g", "relative_intensity": null, "raman_active": true, "kinetic_energy": "Cl 91%"}, {"frequency_cm-1": 158, "symmetry": "B3u (∥ a)", "relative_intensity": 5, "raman_active": false, "kinetic_energy": "Cl 89%"}, {"frequency_cm-1": 159, "symmetry": "B2g", "relative_intensity": null, "raman_active": true, "kinetic_energy": "Lu 62%, Cl 36%"}, {"frequency_cm-1": 161, "symmetry": "Ag", "relative_intensity": null, "raman_active": true, "kinetic_energy": "Lu 89%"}, {"frequency_cm-1": 170, "symmetry": "B2g", "relative_intensity": null, "raman_active": true, "kinetic_energy": "Cl 64%, Lu 32%"}, {"frequency_cm-1": 197, "symmetry": "B3u (∥ a)", "relative_intensity": 17, "raman_active": false, "kinetic_energy": "Cl 78%"}, {"frequency_cm-1": 203, "symmetry": "Ag", "relative_intensity": null, "raman_active": true, "kinetic_energy": "Cl 82%"}, {"frequency_cm-1": 206, "symmetry": "B1u (∥ c)", "relative_intensity": 7, "raman_active": false, "kinetic_energy": "Cl 79%"}, {"frequency_cm-1": 236, "symmetry": "B2g", "relative_intensity": null, "raman_active": true, "kinetic_energy": "Cl 88%"}, {"frequency_cm-1": 269, "symmetry": "B2u (∥ b)", "relative_intensity": 31, "raman_active": false, "kinetic_energy": "O 83%", "motion": "shifts OH groups"}, {"frequency_cm-1": 269, "symmetry": "Au", "relative_intensity": null, "raman_active": false, "kinetic_energy": "O 82%", "motion": "shifts OH groups"}, {"frequency_cm-1": 292, "symmetry": "B3u (∥ a)", "relative_intensity": 0, "raman_active": false, "kinetic_energy": "O 83%", "motion": "shifts OH groups"}, {"frequency_cm-1": 292, "symmetry": "B1u (∥ c)", "relative_intensity": 23, "raman_active": false, "kinetic_energy": "O 81%", "motion": "shifts OH groups"}, {"frequency_cm-1": 326, "symmetry": "B3g", "relative_intensity": null, "raman_active": true, "kinetic_energy": "O 98%", "motion": "shifts OH groups"}, {"frequency_cm-1": 326, "symmetry": "B1g", "relative_intensity": null, "raman_active": true, "kinetic_energy": "O 98%", "motion": "shifts OH groups"}, {"frequency_cm-1": 329, "symmetry": "B2g", "relative_intensity": null, "raman_active": true, "kinetic_energy": "O 85%", "motion": "shifts OH groups"}, {"frequency_cm-1": 330, "symmetry": "B2u (∥ b)", "relative_intensity": 9, "raman_active": false, "kinetic_energy": "O 93%", "motion": "shifts OH groups"}, {"frequency_cm-1": 332, "symmetry": "Au", "relative_intensity": null, "raman_active": false, "kinetic_energy": "O 93%", "motion": "shifts OH groups"}, {"frequency_cm-1": 332, "symmetry": "Ag", "relative_intensity": null, "raman_active": true, "kinetic_energy": "O 82%", "motion": "shifts OH groups"}, {"frequency_cm-1": 367, "symmetry": "B1u (∥ c)", "relative_intensity": 10, "raman_active": false, "kinetic_energy": "O 85%", "motion": "shifts OH groups"}, {"frequency_cm-1": 373, "symmetry": "B3u (∥ a)", "relative_intensity": 0, "raman_active": false, "kinetic_energy": "O 83%", "motion": "shifts OH groups"}, {"frequency_cm-1": 383, "symmetry": "B3g", "relative_intensity": null, "raman_active": true, "kinetic_energy": "O 97%", "motion": "shifts OH groups"}, {"frequency_cm-1": 383, "symmetry": "B1g", "relative_intensity": null, "raman_active": true, "kinetic_energy": "O 97%", "motion": "shifts OH groups"}, {"frequency_cm-1": 396, "symmetry": "Ag", "relative_intensity": null, "raman_active": true, "kinetic_energy": "O 93%", "motion": "shifts OH groups"}, {"frequency_cm-1": 396, "symmetry": "B2g", "relative_intensity": null, "raman_active": true, "kinetic_energy": "O 93%", "motion": "shifts OH groups"}, {"frequency_cm-1": 407, "symmetry": "B3u (∥ a)", "relative_intensity": 8, "raman_active": false, "kinetic_energy": "O 84%", "motion": "shifts OH groups"}, {"frequency_cm-1": 421, "symmetry": "B1u (∥ c)", "relative_intensity": 1, "raman_active": false, "kinetic_energy": "O 83%", "motion": "shifts OH groups"}, {"frequency_cm-1": 438, "symmetry": "Ag", "relative_intensity": null, "raman_active": true, "kinetic_energy": "O 92%", "motion": "shifts OH groups"}, {"frequency_cm-1": 440, "symmetry": "B2g", "relative_intensity": null, "raman_active": true, "kinetic_energy": "O 93%", "motion": "shifts OH groups"}, {"frequency_cm-1": 456, "symmetry": "Ag", "relative_intensity": null, "raman_active": true, "kinetic_energy": "O 92%", "motion": "shifts OH groups"}, {"frequency_cm-1": 459, "symmetry": "B2g", "relative_intensity": null, "raman_active": true, "kinetic_energy": "O 90%", "motion": "shifts OH groups"}, {"frequency_cm-1": 481, "symmetry": "B3u (∥ a)", "relative_intensity": 7, "raman_active": false, "kinetic_energy": "O 87%", "motion": "shifts OH groups"}, {"frequency_cm-1": 494, "symmetry": "B1u (∥ c)", "relative_intensity": 0, "raman_active": false, "kinetic_energy": "O 87%", "motion": "shifts OH groups"}, {"frequency_cm-1": 614, "symmetry": "Au", "relative_intensity": null, "raman_active": false, "kinetic_energy": "H 95%", "motion": "turns OH groups"}, {"frequency_cm-1": 615, "symmetry": "B2u (∥ b)", "relative_intensity": 87, "raman_active": false, "kinetic_energy": "H 95%", "motion": "turns OH groups"}, {"frequency_cm-1": 640, "symmetry": "B1g", "relative_intensity": null, "raman_active": true, "kinetic_energy": "H 99%", "motion": "turns OH groups"}, {"frequency_cm-1": 643, "symmetry": "B3g", "relative_intensity": null, "raman_active": true, "kinetic_energy": "H 99%", "motion": "turns OH groups"}, {"frequency_cm-1": 760, "symmetry": "B1u (∥ c)", "relative_intensity": 64, "raman_active": false, "kinetic_energy": "H 91%", "motion": "turns OH groups"}, {"frequency_cm-1": 761, "symmetry": "Ag", "relative_intensity": null, "raman_active": true, "kinetic_energy": "H 94%", "motion": "turns OH groups"}, {"frequency_cm-1": 761, "symmetry": "Au", "relative_intensity": null, "raman_active": false, "kinetic_energy": "H 95%", "motion": "turns OH groups"}, {"frequency_cm-1": 766, "symmetry": "B2u (∥ b)", "relative_intensity": 2, "raman_active": false, "kinetic_energy": "H 95%", "motion": "turns OH groups"}, {"frequency_cm-1": 770, "symmetry": "B3u (∥ a)", "relative_intensity": 0, "raman_active": false, "kinetic_energy": "H 91%", "motion": "turns OH groups"}, {"frequency_cm-1": 773, "symmetry": "B2g", "relative_intensity": null, "raman_active": true, "kinetic_energy": "H 95%", "motion": "turns OH groups"}, {"frequency_cm-1": 776, "symmetry": "B1g", "relative_intensity": null, "raman_active": true, "kinetic_energy": "H 98%", "motion": "turns OH groups"}, {"frequency_cm-1": 780, "symmetry": "B3g", "relative_intensity": null, "raman_active": true, "kinetic_energy": "H 98%", "motion": "turns OH groups"}, {"frequency_cm-1": 842, "symmetry": "B3u (∥ a)", "relative_intensity": 9, "raman_active": false, "kinetic_energy": "H 92%", "motion": "turns OH groups"}, {"frequency_cm-1": 853, "symmetry": "B1u (∥ c)", "relative_intensity": 0, "raman_active": false, "kinetic_energy": "H 92%", "motion": "turns OH groups"}, {"frequency_cm-1": 865, "symmetry": "Ag", "relative_intensity": null, "raman_active": true, "kinetic_energy": "H 91%", "motion": "turns OH groups"}, {"frequency_cm-1": 865, "symmetry": "B2g", "relative_intensity": null, "raman_active": true, "kinetic_energy": "H 91%", "motion": "turns OH groups"}, {"frequency_cm-1": 3653, "symmetry": "Ag", "relative_intensity": null, "raman_active": true, "kinetic_energy": "H 94%", "motion": "stretches O–H"}, {"frequency_cm-1": 3655, "symmetry": "B3u (∥ a)", "relative_intensity": 47, "raman_active": false, "kinetic_energy": "H 94%", "motion": "stretches O–H"}, {"frequency_cm-1": 3656, "symmetry": "B1u (∥ c)", "relative_intensity": 16, "raman_active": false, "kinetic_energy": "H 94%", "motion": "stretches O–H"}, {"frequency_cm-1": 3659, "symmetry": "B2g", "relative_intensity": null, "raman_active": true, "kinetic_energy": "H 94%", "motion": "stretches O–H"}, {"frequency_cm-1": 3686, "symmetry": "B3u (∥ a)", "relative_intensity": 100, "raman_active": false, "kinetic_energy": "H 94%", "motion": "stretches O–H"}, {"frequency_cm-1": 3687, "symmetry": "Ag", "relative_intensity": null, "raman_active": true, "kinetic_energy": "H 94%", "motion": "stretches O–H"}, {"frequency_cm-1": 3689, "symmetry": "B1u (∥ c)", "relative_intensity": 2, "raman_active": false, "kinetic_energy": "H 94%", "motion": "stretches O–H"}, {"frequency_cm-1": 3707, "symmetry": "B2g", "relative_intensity": null, "raman_active": true, "kinetic_energy": "H 94%", "motion": "stretches O–H"}]}, "structure": {"cell": {"a": 12.556, "b": 3.493, "c": 6.138}, "sites": [["Lu", "4c", 0.0537, 0.25, 0.2498], ["O", "4c", 0.0468, 0.25, 0.6306], ["O", "4c", 0.4197, 0.25, 0.5002], ["H", "4c", 0.1181, 0.25, 0.6919], ["H", "4c", 0.3465, 0.25, 0.4508], ["Cl", "4c", 0.2875, 0.25, 0.8877]], "relaxed_in": "r²SCAN+rVV10", "starting_structure": "a measured one from the Crystallography Open Database"}, "ground_state": {"method": "r²SCAN+rVV10", "program": "dft", "energy_above_hull_meV_per_atom": 0, "magnetic_order": "none"}, "notes_on_the_results": {"notes": ["The second strongest line, at 615 cm⁻¹, is 87% as strong as the strongest, so a small error could make them change places.", "The Born charges, as means over directions and each element's atoms, are 3.65 for Lu, −1.71 for O, 0.51 for H and −1.25 for Cl. A line's dipole needn't follow from the mean Born charges, since their principal values run from −1.99 to −1.35 for O and from −1.57 to −0.82 for Cl."]}, "run_times": {"this_property": ["r²SCAN+rVV10 finite-difference Γ-point phonons with their ground state (24 atoms, 36 k-points): 3.1 min on 16 vCPUs (Intel Xeon).", "r²SCAN DFPT permittivity and Born charges with their ground state (24 atoms, 36 k-points, further k-points of its own for the field's response): 14 s on 16 vCPUs (AMD EPYC).", "Together these used 53 vCPU-minutes."]}}